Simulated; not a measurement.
{"formula": "CuZn", "space_group": "Pm-3m", "property": "relaxed structure and ground state", "method": {"name": "RPBE", "program": "dft", "in_general": "The crystal is relaxed with density functional theory in a plane-wave PAW code, using RPBE, a GGA functional, with spin. DFT starts from a learned potential's guess (PET-MAD or PET-OMat) where that lies near the starting structure, and from the starting structure too where the guess goes far. A few collinear magnetic orders are tried wherever a moment survives, and the relaxation keeps the starting symmetry unless such an order lowers it. All this is at 0 K, for perfectly ordered crystals, without zero-point energy, spin–orbit coupling, a Hubbard U or long-range dispersion forces."}, "values": {"volume_Å3_per_atom": 13.51, "density_g_per_cm3": 7.92, "formation_energy_eV_per_atom": -0.085, "band_gap_eV": 0.0, "magnetic_order": "none"}, "structure": {"cell": {"a": 3.001}, "sites": [["Cu", "1a", 0, 0, 0], ["Zn", "1b", 0.5, 0.5, 0.5]], "relaxed_in": "RPBE", "starting_structure": "a measured one from the Crystallography Open Database", "before_relaxation": {"space_group": "Pm-3m", "cell": {"a": 2.945}, "sites": [["Cu", "1a", 0, 0, 0], ["Zn", "1b", 0.5, 0.5, 0.5]]}}, "measured": ["Measured at an unlisted temperature: a = 2.945 Å (Wyckoff, Crystal Structures, volume 1, 1963; COD 9008814). The relaxed volume is 5.8% larger."], "notes_on_the_results": {"notes": ["Relaxed CuZn: space group Pm-3m, 2 atoms in the primitive cell, 13.51 Å³ per atom, 7.92 g/cm³", "Neighbours: Cu has 8 Zn at 2.60 Å and 6 Cu at 3.00 Å. Zn has 8 Cu at 2.60 Å and 6 Zn at 3.00 Å.", "Formation energy: −0.085 eV per atom, from fcc Cu (space group Fm-3m) and hcp Zn (space group P6_3/mmc).", "Magnetism: no moments. No lower state came from starting with parallel spins.", "Band gap (RPBE): none, so it is a metal. The density of states at the Fermi level, averaged over about 0.1 eV, is 0.26 per eV per atom."]}, "run_times": {"this_calculation": ["RPBE single point, 4 runs (2 atoms): from 1 s (500 k-points, spin-polarised) to 6 s (2,048 k-points, spin-polarised, light settings) on 4 vCPUs, summing to 10 s.", "RPBE relaxation, 2 runs (2 atoms): 7 s (8,788 k-points, 4 steps) and 18 s (3,456 k-points, 7 steps) on 4 vCPUs.", "RPBE single point with band energies (2 atoms, 1,458 k-points, bands at 288 k-points): 2 s on 4 vCPUs (AMD EPYC).", "Together these used 2.5 vCPU-minutes."]}}